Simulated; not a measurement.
{"formula": "Mo4(P4O13)(PO4)(P2O7)", "space_group": "P-1", "property": "effective masses", "method": {"name": "r²SCAN+U without spin–orbit coupling or phonons, as the bare bands' conductivity masses, averaged over each edge's carriers at 300 K", "program": "The DFT code and BoltzTraP2 26.3.1"}, "notes": ["A carrier's mass is the harmonic mean over directions.", "The distance to the next band is the least at one k-point, among the states within 0.1 eV of the edge.", "The moments are held in their order, which a real crystal may have lost at 300 K. Another order, even of nearly the same energy, can halve or double a heavy mass.", "Values are capped at 50 mₑ. A heavier mass is only rough, and the interpolation's noise can make it far too light.", "These masses can depend strongly on the U, and with the same U two codes differed by a quarter in one of our tests. Real carriers in such a crystal may hop as small polarons, which are left out.", "The remaining notes are on the crystal's structure and ground state.", "The gap in r²SCAN+U may be too narrow, but a U on Mo or W can also open a gap in a crystal that is really a metal.", "r²SCAN+U can choose the wrong magnetic order, or give one to a crystal that really has none."], "caution": "Some of these results are doubtful; see the notes after them.", "values": {"electron_mass_mₑ": "over 50", "electron_masses_by_direction_mₑ": {"at 2° from [111]": "over 50", "at 17° from a": "over 50", "at 4° from [01−1]": "over 50"}, "electron_density_of_states_mass_mₑ": 16, "effective_density_of_conduction_states_at_300_K_per_cm3": 1.7e+21, "distance_to_the_next_conduction_band_of_its_spin_eV": 0.0, "hole_mass_mₑ": "over 50", "hole_masses_by_direction_mₑ": {"at 18° from the normal to the ac plane": "over 50", "at 10° from [1−11]": "over 50", "at 7° from [10−1]": "over 50"}, "hole_density_of_states_mass_mₑ": 14, "effective_density_of_valence_states_at_300_K_per_cm3": 1.3e+21, "distance_to_the_next_valence_band_of_its_spin_eV": 0.0}, "structure": {"cell": {"a": 10.437, "b": 10.392, "c": 10.975, "alpha": 108.62, "beta": 111.97, "gamma": 104.6}, "sites": [["Mo", "2i", 0.0011, 0.1087, 0.2566], ["Mo", "2i", 0.0128, 0.6657, 0.8861], ["Mo", "2i", 0.4846, 0.8274, 0.4127], ["Mo", "2i", 0.498, 0.3857, 0.0756], ["P", "2i", 0.237, 0.1766, 0.1203], ["P", "2i", 0.2422, 0.9682, 0.2435], ["P", "2i", 0.2447, 0.5335, 0.046], ["P", "2i", 0.2494, 0.6088, 0.4815], ["P", "2i", 0.2721, 0.7756, 0.7664], ["P", "2i", 0.3044, 0.0554, 0.7411], ["P", "2i", 0.3102, 0.3805, 0.5669], ["O", "2i", 0.1127, 0.5018, 0.3356], ["O", "2i", 0.134, 0.2232, 0.1802], ["O", "2i", 0.1339, 0.9878, 0.6711], ["O", "2i", 0.1371, 1, 0.3004], ["O", "2i", 0.1315, 0.3989, 0.0335], ["O", "2i", 0.1448, 0.7772, 0.8016], ["O", "2i", 0.1414, 0.2872, 0.4714], ["O", "2i", 0.1473, 0.0625, 0.9615], ["O", "2i", 0.1676, 0.5729, 0.9249], ["O", "2i", 0.1709, 0.83, 0.1013], ["O", "2i", 0.1889, 0.6604, 0.5965], ["O", "2i", 0.3178, 0.1074, 0.2195], ["O", "2i", 0.3367, 0.6608, 0.2003], ["O", "2i", 0.3499, 0.5293, 0.5439], ["O", "2i", 0.3498, 0.7496, 0.4971], ["O", "2i", 0.3538, 0.4409, 0.7322], ["O", "2i", 0.3606, 0.9359, 0.7899], ["O", "2i", 0.358, 0.072, 0.6371], ["O", "2i", 0.3671, 0.3149, 0.1582], ["O", "2i", 0.3717, 0.4924, 0.008], ["O", "2i", 0.3824, 0.1994, 0.886], ["O", "2i", 0.3842, 0.7337, 0.8566], ["O", "2i", 0.3813, 0.9765, 0.3689], ["O", "2i", 0.4113, 0.3114, 0.5357]], "relaxed_in": "r²SCAN+U (U = 2.7 eV on Mo)", "starting_structure": "a calculated one from the Materials Project"}, "ground_state": {"method": "r²SCAN+U", "program": "dft", "energy_above_hull_meV_per_atom": 21, "magnetic_order": "antiferromagnetic"}, "notes_on_the_results": {"notes": ["Electrons: 500 mₑ at 2° from [111], 1900 at 17° from a and 61000 at 4° from [01−1], with a harmonic mean of 1200. Their density-of-states mass, with all bands and valleys, is 16.4 mₑ. At the edge's own wavevector, the next band of its spin lies 0.01 eV higher. Among the states within 0.1 eV of the edge, that vertical distance falls to zero.", "Holes: 130 mₑ at 18° from the normal to the ac plane, 190 at 10° from [1−11] and 540 at 7° from [10−1], with a harmonic mean of 200. Their density-of-states mass, with all bands and valleys, is 13.8 mₑ. At the edge's own wavevector, the next band of its spin lies 0.03 eV lower. Among the states within 0.1 eV of the edge, that vertical distance falls to zero.", "The magnetic cell is twice as large as the crystal's primitive cell. That folds the bands, so the next band can be the same one, brought from another wavevector.", "The interpolation failed our checks on a uniform k-mesh of 32 points, so these masses are from one of 252, with any finer points near the band edges.", "A check of the slopes at some points suggests that the interpolation makes the holes about 10% too heavy.", "The remaining notes are on the crystal's structure and ground state.", "A U works against bonds between atoms of Mo or W, and favours moments in their place. In this crystal, atoms of Mo or W have moments, and their polyhedra share edges or faces. Not all such neighbours really bond. But if these do, their moments, their couplings and the gap may be false, and a form with shorter bonds may be more stable. An oxide may also seem much more stable than it is: of 36 with such moments, the U lowered the energy above the hull in 28, and by over 100 meV per atom in 11."], "on_the_method": {"known_error": "We have no test on magnets or on bands as narrow as its electrons' and holes', whose masses depend strongly on the functional and the U, and whose real carriers often hop as small polarons."}}, "run_times": {"this_property": ["r²SCAN+U single point with band energies, 27 runs (140 atoms, 32 k-points, spin-polarised): from 4.5 min (bands at 18 k-points) to 42 min (bands at 127 k-points) on 16 vCPUs, summing to 7.7 h.", "BoltzTraP2, band interpolation and Boltzmann transport, 3 runs (140 atoms, 28 bands): from 3 s (18 irreducible k-points) to 4 s (181 irreducible k-points) on 4 vCPUs (AMD EPYC), summing to 11 s.", "Together these used 123 vCPU-hours."]}}